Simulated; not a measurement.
{"formula": "Na2LiTiF6", "space_group": "P2_1/c", "property": "orbital make-up of the electronic states", "method": {"name": "r²SCAN+U (U = 1.4 eV on Ti), with Löwdin's projections of the states", "program": "our DFT code", "known_error": "In our tests on eleven compounds of Cr to Ni, VASP's U, which acts on other orbitals than our DFT code's, gave the d states 1 to 9 points more of the valence edge, in one made the lowest empty state another band's, and moved the d states' centre up by up to 0.4 eV and the anion's p down by up to 0.6 in the five where those were compared, while another choice of orbitals often changes a share by 10 to 60% of itself."}, "notes": ["Our DFT code projects the states on free atoms' orbitals, made orthogonal by Löwdin's method, and our own script averages over energy, so counts and shares are approximate.", "A shell's centre is the mean energy of the middle 80% of its filled states, over all its element's atoms, and its marks are the means around their 10% and 90% points. Its count includes its share of the bonds, so a formally empty shell has one too.", "What a shell has below the lowest energy that is counted, as in the 2s bands of N, O and F, is left out, so its count can be short.", "Energies are from the valence-band top, and states are counted down to −12 eV. A shell may have gaps between its marks, so its centre is a mean and needn't be a level. Weight in a distant band can pull a mark far out, and the centre too.", "The U lowers the filled states of the shell that it acts on and raises the empty ones, so these figures depend on its size.", "The shares of the highest filled and the lowest empty state are means over any states that are degenerate with them. Those within 0.3 eV can differ, since a flatter band nearby can outweigh that state.", "The rest of the states lies in shells that aren't named, such as most elements' outer s, or in no orbital, as between the atoms. Most metals' empty p shells aren't projected on, so their neighbours' counts and shares take in part of that weight.", "The remaining notes are on the crystal's structure and ground state.", "In our tests on five chlorides and bromides, the gap in r²SCAN with a U was up to 1.5 eV too narrow. We have tested no fluoride, whose gap may be several eV too narrow.", "r²SCAN+U can choose the wrong magnetic order, or give one to a crystal that really has none.", "A U can give moments to a compound with one d electron that really has none, as it does the metal SrVO₃, and VO₂, whose ions really pair."], "caution": "The crystal's structure or ground state is in some doubt; see the notes after the results.", "structure": {"cell": {"a": 5.347, "b": 5.503, "c": 9.265, "beta": 123.58}, "sites": [["Na", "4e", 0.2263, 0.0604, 0.7434], ["Li", "2a", 0, 0, 0], ["Ti", "2d", 0.5, 0, 0.5], ["F", "4e", 0.1466, 0.2003, 0.4478], ["F", "4e", 0.2533, 0.7121, 0.4409], ["F", "4e", 0.3556, 0.0351, 0.2513]], "relaxed_in": "r²SCAN+U (U = 1.4 eV on Ti)", "starting_structure": "a calculated one from the Open Quantum Materials Database"}, "values": {"filled_shells": {"Ti 3d": {"electrons_per_atom": 2.0, "centre_eV": -3.75, "lower_mark_eV": -7.0, "upper_mark_eV": 0.0}, "F 2p": {"electrons_per_atom": 5.7, "centre_eV": -5.67, "lower_mark_eV": -6.8, "upper_mark_eV": -4.8}}, "shares_within_0.3_eV_of_the_valence_band_top_percent": {"Ti 3d": 84, "F 2p": 15, "the rest": 2}, "shares_within_0.3_eV_of_the_conduction_band_bottom_percent": {"Ti 3d": 89, "F 2p": 9, "the rest": 2}, "shares_of_the_highest_filled_state_percent": {"Ti 3d": 83, "F 2p": 16, "the rest": 1}, "shares_of_the_lowest_empty_state_percent": {"Ti 3d": 89, "F 2p": 9, "the rest": 2}, "other_spins_edge_below_the_valence_band_top_eV": 4.58, "other_spins_edge_above_the_conduction_band_bottom_eV": 0.65, "top_and_bottom_have_opposite_spins": false}, "ground_state": {"method": "r²SCAN+U", "program": "our DFT code", "energy_above_hull_meV_per_atom": 4, "magnetic_order": "ferromagnetic", "kind_of_order_is_decided_in_this_method": false}, "notes_on_the_results": {"notes": ["The remaining notes are on the crystal's structure and ground state.", "The magnetic order is undecided, since the lowest states are too close to rank with confidence.", "The gap depends on the order: in r²SCAN+U and on the same k-points, another state, with opposed spins and no net moment, has a gap that is 0.05 eV wider.", "The electrons with a U may settle in several states, and this is the lowest that a search found in this cell."]}, "run_times": {"this_property": ["Our DFT code, r²SCAN+U single point with density of states (20 atoms, 100 k-points, 770-point k-mesh for the density of states, spin-polarised): 76 s on 16 vCPUs (Intel Xeon)."]}}